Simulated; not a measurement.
{"material": "amorphous B₆₉C₃₁ at 2.101 g/cm³", "family": "covalent amorphous films", "design": {"base": "B", "second": "C", "second_percent": 31, "third": null, "third_percent": 0, "fourth": null, "fourth_percent": 0, "packing": 77}, "nominal_atomic_percent": {"B": 69.0, "C": 31.0}, "method": "One cell of this glass, which learned potentials quenched from the melt and DFT then relaxed. One cell's values scatter about the glass's. Springs hindered gas molecules from forming while it was hot, and where there is Si they also hinder any O from bonding to C or H. The density is an input. So fast a quench leaves far more dangling bonds than a real film has, and the composition may really crystallise or unmix. VASP then calculated the cells in r²SCAN+rVV10 at one k-point, without spin. A cell counts as relaxed if no force is over 0.15 eV/Å. A learned potential proposes how the ions follow a strain or a field, and directions in which it slides are pinned. That can leave one cell's modulus a fifth too high. The moduli are Voigt's averages, an upper bound. Neighbours are counted within 0.4 Å of the sum of their covalent radii but not across four-membered rings, and their means are over the atoms other than hydrogen. The mean bond length averages each kind of bond's median, and leaves out bonds to hydrogen. The formation energy is from the elements' crystals and molecules, whose runs had their own cutoff and k-meshes, with no correction. The electrons' responses are plain r²SCAN's. The spectrum is of independent electrons on a finer mesh, with the empty bands raised by HSE06's shift. The index is at 633 nm, from ε∞ in a finite field, with that spectrum's dispersion. A defect's absorption can pull a cell's index below √ε∞.", "check_against_measurements": {"summary": "Against measurements on deposited films, at their measured densities, this method's mean error, and its root-mean-square error in a change, were: Young's modulus 15% high and 31% (9 cases, and 4 with no value); index 31% high and 76% (10 cases, and 7 with no value); dielectric constant κ 4% low and 23% (13 cases, and 1 with no value). Over amorphous materials of all sorts, they were 1% high and 2% for 50 bond lengths, and 1% high and 13% for 53 coordination numbers. The index did no better than predicting no change. No formation energy or thermal conductivity was compared.", "properties": {"Young's modulus": {"bar": "missed, with an error in a change of 31%, against a bar of 22% and 143% for predicting no change", "least_change_taken_as_resolved": "37%"}, "dielectric constant κ": {"bar": "missed, with an error in a change of 23%, against a bar of 15% and 40% for predicting no change", "least_change_taken_as_resolved": "27%"}, "mean bond length": {"bar": "missed, with an error in a change of 2.7% among films, against a bar of 2% and 22% for predicting no change", "least_change_taken_as_resolved": "4%"}, "mean coordination number": {"bar": "missed, with an error in a change of 13% (15% among films), against a bar of 10% and 69% for predicting no change", "least_change_taken_as_resolved": "17%"}}, "failed": {"refractive index": "an error in a change of 76%, against a bar of 3.5% and 18% for predicting no change"}}, "atoms_in_the_cell": {"B": 68, "C": 31}, "density_g_per_cm3": 2.101, "youngs_modulus_gpa": 259.813, "mean_coordination": 4.586, "mean_bond_length_angstrom": 1.703, "formation_energy_ev_per_atom": 0.359, "pressure_gpa": -7.677, "bulk_modulus_gpa": 152.098, "shear_modulus_gpa": 106.892, "hse06_gap_between_levels_at_gamma_ev": 0.711, "failures": ["It gave no response to a field. Its ε∞ was very uneven or far too large, as a level in the gap can make it, and is left out."], "structure_from_the_learned_potential": {"cubic_cell_side_angstrom": 9.566, "positions_angstrom": {"B": [[4.899, 8.143, 7.045], [7.018, 8.815, 0.45], [0.157, 1.943, 5.468], [0.848, 4.022, 3.107], [3.025, 6.17, 3.309], [9.452, 8.665, 2.837], [7.002, 7.278, 1.244], [0.981, 1.431, 1.514], [1.709, 8.595, 2.726], [9.11, 0.444, 1.913], [0.591, 8.835, 5.569], [7.659, 3.443, 6.589], [2.156, 0.583, 9.003], [5.606, 5.79, 5.796], [7.614, 8.844, 2.136], [2.647, 3.471, 7.077], [0.665, 5.749, 0.408], [3.017, 5.29, 1.687], [5.739, 1.43, 7.84], [9.284, 7.852, 4.391], [7.338, 2.368, 7.928], [6.124, 2.285, 9.515], [6.397, 9.142, 3.377], [5.551, 7.76, 0.311], [6.709, 3.745, 5.028], [2.327, 1.931, 7.963], [5.419, 9.372, 0.253], [4.97, 5.602, 8.394], [6.572, 0.367, 4.871], [9.241, 6.754, 7.58], [0.634, 5.657, 2.283], [0.197, 3.486, 4.702], [7.346, 0.592, 7.591], [9.072, 8.208, 8.689], [7.727, 6.897, 6.657], [6.036, 6.828, 7.118], [6.669, 7.418, 3.002], [2.533, 1.046, 5.401], [9.514, 4.273, 1.157], [9.07, 5.83, 6.091], [5.347, 2.69, 5.014], [5.713, 0.083, 6.562], [3.605, 1.638, 0.056], [0.825, 0.544, 3.248], [1.198, 6.716, 6.51], [8.196, 3.014, 5.054], [4.697, 1.958, 6.497], [8.302, 1.745, 6.452], [1.27, 7.33, 4.861], [1.182, 3.1, 1.44], [0.45, 3.247, 6.688], [3.804, 8.548, 3.907], [5.186, 7.155, 1.965], [2.678, 3.928, 0.693], [3.186, 6.075, 8.559], [0.505, 8.283, 7.25], [1.207, 4.099, 9.386], [3.245, 1.213, 3.286], [2.472, 3.65, 2.419], [5.814, 3.473, 6.597], [3.271, 7.759, 7.53], [3.485, 5.002, 7.069], [5.055, 0.978, 5.105], [0.689, 7.173, 3.065], [1.958, 8.846, 7.995], [8.477, 8.488, 5.918], [8.351, 1.023, 0.407], [4.971, 4.886, 3.51]], "C": [[2.442, 7.568, 3.781], [7.104, 6.456, 4.163], [2.403, 0.826, 0.858], [4.461, 3.418, 3.905], [5.019, 7.222, 8.425], [3.106, 2.027, 6.578], [2.276, 5.506, 0.197], [8.024, 9.412, 8.909], [1.357, 3.25, 7.991], [3.853, 3.146, 0.156], [7.816, 6.284, 0.354], [2.013, 5.076, 2.987], [9.099, 6.707, 9.276], [8.085, 3.839, 0.527], [4.33, 5.857, 2.428], [5.815, 4.749, 9.426], [9.021, 4.278, 6.047], [3.484, 2.759, 3.204], [7.539, 0.182, 6.05], [3.723, 0.406, 4.542], [7.716, 2.464, 0.057], [6.246, 5.282, 4.458], [8.168, 6.874, 5.073], [5.214, 3.506, 0.086], [5.074, 4.868, 6.883], [2.673, 6.364, 7.068], [7.228, 4.928, 0.207], [5.17, 8.283, 3.101], [2.309, 0.425, 2.259], [1.031, 0.74, 4.925], [5.067, 1.071, 9.275]]}}, "structure_relaxed_by_dft": {"cubic_cell_side_angstrom": 9.566, "positions_angstrom": {"B": [[4.886, 8.144, 7.013], [7.08, 8.792, 0.413], [0.153, 1.946, 5.479], [0.834, 4.009, 3.093], [3.016, 6.203, 3.327], [9.451, 8.661, 2.845], [6.983, 7.27, 1.228], [0.983, 1.449, 1.597], [1.676, 8.617, 2.723], [9.086, 0.405, 1.882], [0.527, 8.874, 5.592], [7.614, 3.468, 6.569], [2.212, 0.62, 9.0], [5.552, 5.764, 5.847], [7.682, 8.737, 2.128], [2.668, 3.466, 7.021], [0.636, 5.738, 0.352], [3.003, 5.274, 1.726], [5.741, 1.523, 7.829], [9.269, 7.811, 4.399], [7.345, 2.359, 7.929], [6.127, 2.298, 0.027], [6.434, 9.147, 3.348], [5.517, 7.772, 0.276], [6.657, 3.773, 5.071], [2.374, 1.948, 7.95], [5.407, 9.378, 0.194], [4.943, 5.602, 8.462], [6.575, 0.456, 4.786], [9.303, 6.83, 7.525], [0.678, 5.677, 2.304], [0.166, 3.481, 4.668], [7.394, 0.627, 7.573], [9.122, 8.207, 8.735], [7.736, 6.935, 6.63], [6.069, 6.833, 7.096], [6.665, 7.417, 2.984], [2.52, 1.054, 5.364], [9.502, 4.278, 1.135], [8.993, 5.817, 6.114], [5.449, 2.619, 4.861], [5.676, 0.131, 6.517], [3.577, 1.663, 0.001], [0.814, 0.548, 3.245], [1.222, 6.66, 6.489], [8.187, 3.073, 5.077], [4.691, 1.839, 6.515], [8.296, 1.787, 6.473], [1.305, 7.327, 4.889], [1.161, 3.107, 1.468], [0.476, 3.245, 6.718], [3.833, 8.563, 3.911], [5.169, 7.174, 1.945], [2.656, 3.928, 0.707], [3.132, 6.012, 8.563], [0.598, 8.321, 7.249], [1.197, 4.037, 9.394], [3.267, 1.189, 3.26], [2.466, 3.638, 2.445], [5.867, 3.481, 6.699], [3.276, 7.71, 7.606], [3.498, 4.964, 7.056], [5.021, 0.996, 5.097], [0.717, 7.184, 3.088], [2.043, 8.853, 8.051], [8.389, 8.465, 5.98], [8.393, 1.029, 0.409], [4.935, 4.89, 3.515]], "C": [[2.441, 7.603, 3.777], [7.083, 6.423, 4.134], [2.344, 0.836, 0.867], [4.509, 3.371, 3.808], [5.062, 7.242, 8.382], [3.097, 1.991, 6.546], [2.215, 5.487, 0.186], [8.054, 9.417, 8.885], [1.376, 3.226, 7.992], [3.839, 3.162, 0.163], [7.797, 6.284, 0.342], [2.025, 5.084, 3.013], [9.1, 6.727, 9.282], [8.092, 3.853, 0.506], [4.307, 5.881, 2.407], [5.781, 4.769, 9.499], [9.03, 4.259, 6.131], [3.488, 2.728, 3.162], [7.488, 0.202, 6.029], [3.713, 0.404, 4.516], [7.721, 2.456, 0.08], [6.159, 5.307, 4.479], [8.156, 6.797, 4.988], [5.211, 3.515, 0.159], [5.106, 4.837, 6.98], [2.657, 6.297, 7.067], [7.226, 4.942, 0.204], [5.19, 8.289, 3.123], [2.313, 0.422, 2.264], [1.007, 0.745, 4.888], [5.06, 1.097, 9.255]]}}, "run_times": ["melt and quenches on learned NEPs in LAMMPS, and an anneal on PET-MAD-S 1.6, 6 runs (99 to 101 atoms): 3,018 to 6,655 s each on 4 vCPUs (AMD EPYC, Intel Xeon).", "r²SCAN+rVV10 relaxation in VASP, 6 runs (99 to 101 atoms): 342 to 1,687 s each on 16 vCPUs (AMD EPYC, Intel Xeon).", "r²SCAN response to a field in VASP, 3 runs (99 to 101 atoms): 499 to 1,599 s each on 16 vCPUs (AMD EPYC, Intel Xeon).", "r²SCAN+rVV10 force constants in VASP, 3 runs (99 to 101 atoms): 418 to 676 s each on 16 vCPUs (AMD EPYC, Intel Xeon).", "r²SCAN+rVV10 elastic constants in VASP, 5 runs (99 to 101 atoms): 614 to 790 s each on 16 vCPUs (AMD EPYC, Intel Xeon).", "HSE06 levels in VASP, 4 runs (99 to 101 atoms): 33 to 53 s each on 16 vCPUs (AMD EPYC, Intel Xeon).", "r²SCAN optical spectrum in VASP, 4 runs (99 to 101 atoms): 127 to 241 s each on 16 vCPUs (AMD EPYC, Intel Xeon).", "r²SCAN response to a field in VASP, with no result: 46 s on 16 vCPUs (AMD EPYC).", "r²SCAN+rVV10 elastic constants in VASP, with no result: 403 s on 16 vCPUs (AMD EPYC)."]}